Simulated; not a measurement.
{"formula": "CuFeS2", "space_group": "I-42d", "property": "refractive index and optical absorption", "method": {"name": "r²SCAN by independent particles, moved to HSE06's gap, without excitons, local fields, phonons or spin–orbit coupling", "program": "dft", "known_error": "We have no test on magnets, and in our tests on 54 other crystals with direct gaps over 1.2 eV, it missed the refractive index measured below the gap by 3% on average."}, "notes": ["HSE06 can open a false gap in a magnetic chalcogenide, pnictide or intermetallic compound of V, Cr, Fe, Co or Ni that is really a metal, or make a real gap far too wide: in one of our tests three times the measured one.", "The onsets share the error of HSE06's gap. In our tests on 44 magnetic insulators of 3d metals, HSE06 missed the measured gap, mostly an edge of absorption, by 0.7 eV on average, and was usually too wide.", "Coordinates of k are in the reciprocal axes of the conventional cell.", "The remaining notes are on the crystal's structure and ground state.", "r²SCAN's large moments can open a gap in a chalcogenide or pnictide of Fe, Co or Ni that is really a metal, as FeSe is, though a real gap may also be over twice as wide.", "r²SCAN can choose the wrong magnetic order, or give one to a crystal that really has none."], "caution": "Some of these results are doubtful; see the notes after them.", "values": {"refractive_index_at_long_wavelengths": 3.46, "electronic_permittivity": 12.0, "refractive_index_at_589_nm": 5.04, "refractive_index_at_589_nm_by_polarisation": {"across c": 5.0, "along c": 5.1}, "birefringence_at_long_wavelengths": 0.0, "birefringence_at_589_nm": 0.104, "abbe_number": null, "onset_of_direct_absorption_at_1_per_μm_eV": 1.71, "onset_above_band_gap_eV": 0.13, "onset_of_direct_absorption_at_10_per_μm_eV": 1.94, "direct_absorption_at_589_nm_per_μm": 43, "efficiency_of_an_ideal_solar_cell_0.5_μm_thick_by_direct_absorption_percent": 25.8}, "structure": {"cell": {"a": 5.262, "c": 10.398}, "sites": [["Cu", "4a", 0, 0, 0], ["Fe", "4b", 0, 0, 0.5], ["S", "8d", 0.2548, 0.25, 0.125]], "relaxed_in": "r²SCAN", "starting_structure": "a measured one from the Crystallography Open Database"}, "ground_state": {"method": "r²SCAN", "program": "dft", "energy_above_hull_meV_per_atom": 0, "magnetic_order": "antiferromagnetic"}, "notes_on_the_results": {"notes": ["Every transition is moved up by 0.99 eV, which makes the least direct gap 1.71 eV, as in HSE06. The band gap in HSE06 is 1.58 eV, and without phonons nothing is absorbed between the two.", "The transition across r²SCAN's least direct gap, at the zone-boundary point k = (0.5, 0.5, 0), is weak: its Kane energy 2|p|²/m is 0.53 eV, as a mean over polarisations (0.80 across c and 0.00 along c). No transition at that point up to 3.0 eV higher has a mean Kane energy of 1 eV.", "Some polarisation reaches 1 per μm at 1.71 eV, and at 1.90 eV all of them do, a spread of 0.19 eV. By axis, it is first reached at 1.71 eV across c and 1.90 eV along c.", "Up to 9 eV, the mean ε₂, smoothed, has peaks of 26 at 2.9 eV, 4.0 at 4.2 eV and 5.9 at 7.3 eV.", "Light of 589 nm lies above the direct gap, so the index there is the real part of a complex one, which we haven't tested and which can change fast with the wavelength. The mean index doesn't rise from 656 nm to 486, where it is 5.04 and 4.26, so it has no Abbe number.", "Sunlight (AM1.5G) offers 26.3 mA/cm² above the band gap of 1.58 eV, of which a film 500 nm thick on a mirror, with no reflection at its front, absorbs 22.0 by direct transitions. With only the radiative loss of a perfect absorber with that gap, a film's efficiency would be 25.8%. That is as uncertain as the absorption near the edge.", "The shift exceeds the gap that it corrects, so the strength of the absorption near the edge is uncertain. Where that absorption is strong, the index is uncertain too, even at long wavelengths. In a magnet one shift for all transitions is crude, and those within an ion's own shell, which colour many such crystals, are missing."]}, "run_times": {"this_property": ["HSE06 single point with band energies (8 atoms, 4×4×4 k-mesh, bands at 1 k-point, spin-polarised): 40 s on 16 vCPUs (AMD EPYC).", "r²SCAN single point with independent-particle optics, 2 runs (8 atoms, 245 k-points, spin-polarised): 1.9 min (1 k-point for the optics, 22 empty bands) and 12 min (40 empty bands) on 4 vCPUs (AMD EPYC).", "Together these used 65 vCPU-minutes."]}}